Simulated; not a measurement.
{"formula": "NpS", "space_group": "Fm-3m", "property": "band gap", "method": {"name": "HSE06, without phonons or spin–orbit coupling", "program": "dft", "known_error": "In our tests HSE06 left no gap in two magnets that are measured to have one of about 1 eV or more."}, "notes": ["The calculation keeps the crystal's symmetry, so it could miss a gap that needs orbitals or charges to order, or atoms to pair.", "The remaining notes are on the crystal's structure and ground state.", "A partly filled 5f shell has several states in r²SCAN, and a calculation can end in one that is up to 0.1 eV per atom above the lowest, with another gap and another ranking of the magnetic orders. In our tests, r²SCAN's volumes for metals with moments on uranium, plutonium or americium ran from 6% too small to 15% too large.", "The ground state's moments on neptunium are the spins alone, without the orbital moments that spin–orbit coupling brings. The real moments on neptunium, and their order, may be quite different, and in many such metals they vanish.", "DFT can miss strong correlation in the 5f bands of neptunium, so the real states at the Fermi level may be quite different.", "r²SCAN can give a metal moments that are too large, or that the real one lacks, and can choose the wrong order."], "caution": "The crystal's structure or ground state is in some doubt; see the notes after the results.", "structure": {"cell": {"a": 5.663}, "sites": [["Np", "4a", 0, 0, 0], ["S", "4b", 0.5, 0.5, 0.5]], "relaxed_in": "r²SCAN", "starting_structure": "a calculated one from the Materials Project"}, "values": {"band_gap_eV": 0.0}, "ground_state": {"method": "r²SCAN", "program": "dft", "energy_above_hull_meV_per_atom": 43, "band_gap_eV": 0.0, "band_gap_with_spin_orbit_eV": 0.0, "magnetic_order": "ferromagnetic", "kind_of_order_is_decided_in_this_method": false}, "notes_on_the_results": {"notes": ["Neither spin has a gap at the Fermi level in HSE06.", "The remaining notes are on the crystal's structure and ground state.", "The crystal lies 43 meV per atom above another structure of this formula, one from the Materials Project in space group Fm-3m, which starts out like this one and relaxes to a lower minimum.", "The magnetic order is undecided, since the states that were compared may fill their orbitals differently.", "An earlier run with moments ended about 43 meV per atom below the ground state that is given, in a state of the electrons that the final runs didn't find again. So the crystal's energy is probably too high by about that, and the differences between its magnetic orders are in doubt.", "A distortion to a lower symmetry strains the crystal by up to 1.1%, which is averaged out in the structure that is given.", "Spin–orbit coupling takes the ground state's density of states at the Fermi level from 0.80 to 1.07 per eV per atom. So large a change may come from a sharp peak, and is then unreliable."]}, "run_times": {"this_property": ["HSE06 single point with band energies, 2 runs (2 atoms, 7×7×7 k-mesh, bands at 11 k-points, spin-polarised): 50 s to 1.8 min each on 16 vCPUs.", "PBEsol+U single point, 5 runs (2 atoms, 4×4×4 k-mesh, spin-polarised): 2 to 11 s each on 4 vCPUs (AMD EPYC), summing to 24 s.", "PBEsol+U search for the lowest filling of the orbitals (2 atoms, 4×4×4 k-mesh, spin-polarised, light settings): 19 s on 4 vCPUs (AMD EPYC).", "Together these used 46 vCPU-minutes."]}}